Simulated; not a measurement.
{"formula": "YBiO3", "space_group": "Pnma", "property": "point defect", "of": {"defect": "N on O's site", "site": ["O", "8d", 0.1798, 0.567, 0.6638]}, "method": {"name": "HSE06 supercell at one k-point, with the atoms held where r²SCAN left them after a search in PBEsol, and corrected for its size", "program": "VASP 6.6.1, with our DFT code for the band gap and the permittivities, and pydefect 0.10.1 for the correction", "known_error": "Only two deep acceptors' levels were checked, which were 0.06 and 0.13 eV deeper than measured; it binds localised holes less deeply than our study in r²SCAN, by up to 2 eV in the widest gaps."}, "notes": ["Only the nearest neighbours are listed, so longer bonds may be left out.", "In such a compound of Bi, HSE06's gap may be too wide as well as too narrow, and the levels' depths err with it.", "The remaining notes are on the crystal's structure and ground state.", "With spin–orbit coupling a gap in r²SCAN is usually too narrow, so it needn't be nearer the real one than the gap without."], "caution": "Some of these results are doubtful; see the notes after them.", "values": {"host_band_gap_eV": 3.94, "stable_charges": null, "transition_levels": [{"charges": "+3/+2", "above_valence_band_eV": 0.15, "below_conduction_band_eV": 3.79}, {"charges": "+2/-1", "above_valence_band_eV": null, "below_conduction_band_eV": null}]}, "structure": {"cell": {"a": 6.233, "b": 8.395, "c": 5.755}, "sites": [["Y", "4a", 0, 0, 0], ["Bi", "4c", 0.0302, 0.25, 0.4875], ["O", "4c", 0.4486, 0.25, 0.6484], ["O", "8d", 0.1798, 0.567, 0.6638]], "relaxed_in": "r²SCAN", "starting_structure": "a calculated one from the Alexandria database"}, "ground_state": {"method": "r²SCAN", "program": "our DFT code", "energy_above_hull_meV_per_atom": 53, "magnetic_order": "none"}, "notes_on_the_results": {"notes": ["Charges from +3 to −1 were calculated, in a supercell of 80 atoms whose images lie 11.5 Å apart. There, at one mean-value k-point, away from Γ, VASP relaxed 17 defect structures with PBEsol, and then, with r²SCAN, the best at each charge that the defect held. A relaxation stops, often at its first step in the second functional, once it is predicted to gain under 4 meV more in the first or 8 meV in the second, and that gain is counted. One that runs out of steps may have up to 50 meV left. The size correction (after Kumagai and Oba) uses a static permittivity of 22 to 39 by axis. Of two sites it is on the one that is lowest at a charge of −1, by 0.25 eV in PBEsol. Its other charges were started only there, and on another site its levels may differ.", "VASP then ran HSE06 on six of the defect's structures and on the perfect cell, with the atoms held. Those are the states that were stable in r²SCAN or might become so, and the hybrid hasn't tested any other charge. The valence-band top is the perfect cell's highest level, moved by r²SCAN's step from its k-point to the true top, and the gap of 3.9 eV is HSE06's by our DFT code. These values leave out spin–orbit coupling, which narrows the ground state's gap by 0.40 eV.", "The study in r²SCAN has these doubts. The closed shell at a charge of +1 came out unstable beside a stable open one, from whose structure it wasn't started. So a lower form or spin of it may have been missed, and its energy and levels aren't settled. Whether the perfect crystal traps a hole as deeply isn't known. The hybrid ran only on its structures, so a level beside a charge of +1 isn't settled here either.", "As the Fermi level rises through the gap, the defect's charge seems to go from +3 to +2, then −1. (+3/+2) lies 0.15 eV above the valence-band top and 3.79 eV below the conduction-band bottom. (+2/−1) isn't settled, and came out 0.81 eV above the valence-band top and 3.13 eV below the conduction-band bottom. It takes more than one electron at once (negative U), and there the charge +1 lies 0.09 eV higher and 0 lies 0.16 eV higher.", "Counting from the valence-band top, the study from r²SCAN's energies, in the same gap, has (+3/+2) at 0.34 eV; (+2/0) at 0.69 eV; (0/−1) at 0.80 eV. That study's energy at a charge of 0 isn't plain r²SCAN's, whose self-interaction tends to spread a carrier. The trapped hole's energy is taken from its orbital, as calculated in the same structure without that carrier. Not all of that study's levels are settled.", "At a charge of −1, it has 2 Bi at 2.18 to 2.28 Å and 2 Y at 2.37 to 2.40 Å, where O had 1 Bi at 2.20 Å and 2 Y at 2.28 to 2.31 Å, and lies 0.3 Å off the site. At a charge of +2, with one unpaired electron and 63% of the atoms' spin on one N, it has 1 O at 1.38 Å, where O had 1 Bi at 2.20 Å and 2 Y at 2.28 to 2.31 Å (of which 2 Y are now 2.63 to 2.91 Å away and 1 Bi is now 2.48 Å away), and lies 1.1 Å off the site, and one O atom has moved 0.7 Å towards the defect's site. At a charge of +3, it has 1 O at 1.39 Å, where O had 1 Bi at 2.20 Å and 2 Y at 2.28 to 2.31 Å (of which 2 Y are now 2.68 to 3.26 Å away and 1 Bi is now 2.73 Å away), and lies 1.6 Å off the site.", "With self-interaction taken out, the study in r²SCAN traps a hole 0.80 eV from the valence-band top, at a charge of 0. Methods can differ by half an eV or more on such a carrier, even on one structure.", "That near the valence-band top, and at so high a charge, (+3/+2) may not lie in the gap at all, given the error of the correction for the cell's size.", "Another form of this crystal is 2 meV per atom lower, so this one may be unstable to a distortion that this supercell can't hold.", "The remaining notes are on the crystal's structure and ground state.", "Without spin–orbit coupling, a wide gap in r²SCAN of an oxide of Bi is typically within about 10% of the measured edge of absorption."]}, "run_times": {"this_property": ["Our DFT code, r²SCAN single point (20 atoms, 36 k-points): 16 s on 4 vCPUs (Intel Xeon).", "Our DFT code, HSE06 single point with band energies (20 atoms, 24 k-points, bands at 3 k-points): 76 s on 16 vCPUs (AMD EPYC).", "Our DFT code, r²SCAN single point with band energies (20 atoms, 64 k-points, bands at 4 k-points): 13 s on 4 vCPUs (AMD EPYC).", "Our DFT code, r²SCAN DFPT Γ-point phonons, permittivity and Born charges with their ground state (20 atoms, 36 k-points, further k-points of its own for the field's response): 62 s on 16 vCPUs (AMD EPYC).", "pydefect, finite-size charge corrections, 28 runs: 2 to 4 s each on 4 vCPUs (AMD EPYC), summing to 65 s.", "Its runs, timed or not, include those on the perfect crystal, and the semilocal search for the defect's structures."]}}